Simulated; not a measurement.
{"formula": "NiPt5Zn2", "space_group": "Pbam", "property": "relaxed structure and formation energy", "method": {"name": "r²SCAN", "program": "our DFT code", "known_error": "On magnetic metals in our tests, it missed measured formation enthalpies by 0.08 eV per atom and volumes by 2% on average. Its competing phases and elements may have used any of our builds. Put on one zero, their energies agreed within 0.13 meV per atom in nine of ten, but about one magnetic run in fifty ended in another state."}, "notes": ["A learned potential took the relaxation's first steps, and DFT finished it. No distortion of lower symmetry was looked for, except any that an order of spins or orbitals brings, so the crystal may be unstable against one.", "The values with spin–orbit coupling rest on a further run, with no atom moved and the spins started along c. All the others leave it out. In our tests on six compounds, our DFT code and VASP differed by 0.01 eV per atom on average in the coupling's effect on the formation energy.", "The hull is built from a list of measured and predicted phases of these elements, in the same method. Most of those were relaxed by a learned potential and then loosely by DFT, which in a few left the potential's cell as it was.", "In our tests the cohesive energies of 22 transition metals missed by 0.4 eV per atom on average, and a compound carries its elements' errors in proportion.", "The states at the Fermi level are averaged over about 0.1 eV.", "A label such as Pt1 counts that element's sites, in the structure's order.", "The formation energy is relative to ferromagnetic fcc Ni, fcc Pt and hcp Zn.", "Our list of phases has no other structure of this formula, so none was compared.", "r²SCAN can give a metal moments that are too large, or that the real one lacks, and can choose the wrong order."], "values": {"formation_energy_eV_per_atom": -0.354, "energy_above_hull_meV_per_atom": 21, "cohesive_energy_eV_per_atom": 4.85, "band_gap_eV": 0.0, "states_at_fermi_level_per_eV_per_atom": 0.71, "unenhanced_sommerfeld_coefficient_mJ_per_K2_per_mol_of_atoms": 1.68, "density_g_per_cm3": 16.97, "volume_Å3_per_atom": 14.25, "magnetic_order": "antiferromagnetic", "kind_of_order_is_decided_in_this_method": true, "net_moment_μB_per_formula_unit": 0.0, "formation_energy_with_spin_orbit_eV_per_atom": -0.331, "band_gap_with_spin_orbit_eV": 0.0, "states_at_fermi_level_with_spin_orbit_per_eV_per_atom": 0.73, "dimensions_of_bonding": 3, "is_polar": false, "nearest_neighbours_Å": {"Ni–Pt": 2.62, "Pt–Zn": 2.65}, "neighbours": {"Ni": "8 Pt (6 at 2.62 and 2 at 2.71 Å) and 4 Zn at 2.81 Å [cuboctahedron]", "Pt1": "4 Zn at 2.69 Å, 2 Ni at 2.71 Å and 6 Pt (4 at 2.76 and 2 at 2.78 Å) [cuboctahedron]", "Pt2": "1 Ni at 2.62 Å, 4 Zn (2 at 2.66 and 2 at 2.77 Å) and 7 Pt at 2.71 to 2.81 Å [cuboctahedron]", "Pt3": "2 Ni at 2.62 Å, 4 Zn at 2.65 to 2.76 Å and 6 Pt (2 at 2.75, 2 at 2.76 and 2 at 2.81 Å) [cuboctahedron]", "Zn": "10 Pt at 2.65 to 2.77 Å and 2 Ni at 2.81 Å [cuboctahedron]"}, "shortest_distances_of_other_pairs_Å": {"Zn–Zn": 3.7, "Ni–Ni": 3.9}, "lowest_mixture_of_other_formulas": [{"formula": "NiPt2", "space_group": "I4/mmm", "share_of_atoms": 0.375, "formation_energy_eV_per_atom": -0.125, "structure_is_from": "Alexandria"}, {"formula": "PtZn", "space_group": "P4/mmm", "share_of_atoms": 0.375, "formation_energy_eV_per_atom": -0.632, "structure_is_from": "the Materials Project"}, {"formula": "Pt3Zn", "space_group": "Pm-3m", "share_of_atoms": 0.25, "formation_energy_eV_per_atom": -0.364, "structure_is_from": "the Materials Project"}], "energy_above_that_mixture_meV_per_atom": 21}, "structure": {"cell": {"a": 5.413, "b": 10.799, "c": 3.9}, "sites": [["Ni", "2a", 0, 0, 0], ["Pt", "2c", 0, 0.5, 0], ["Pt", "4g", 0.0307, 0.2426, 0], ["Pt", "4h", 0.2242, 0.884, 0.5], ["Zn", "4h", 0.227, 0.628, 0.5]], "relaxed_in": "r²SCAN", "before_relaxation": {"source": "a calculated one from the Alexandria database", "space_group": "Pbam", "cell": {"a": 5.471, "b": 10.879, "c": 3.931}, "sites": [["Ni", "2a", 0, 0, 0], ["Pt", "2c", 0, 0.5, 0], ["Pt", "4g", 0.0252, 0.2446, 0], ["Pt", "4h", 0.2269, 0.8824, 0.5], ["Zn", "4h", 0.2332, 0.6268, 0.5]]}}, "notes_on_the_results": {"notes": ["The relaxed crystal is itself among the listed phases, one from Alexandria."]}, "run_times": {"relaxation_and_ground_state": ["The learned potential PET-OMat, first guess at the structure, which DFT may not use (16 atoms): 8 s on 4 vCPUs (AMD EPYC).", "Our DFT code, r²SCAN single point, 2 runs (16 atoms): 24 s (140 k-points, light settings) and 32 s (48 k-points, spin-polarised) on 4 vCPUs (Intel Xeon).", "Our DFT code, r²SCAN single point, 17 runs (spin-polarised): from 13 s (16 atoms, 192 k-points, light settings) to 2.8 min (32 atoms, 220 k-points) on 16 vCPUs, summing to 16 min.", "Our DFT code, r²SCAN relaxation, 2 runs (16 atoms, spin-polarised): 38 s (180 k-points, 5 steps) and 2.7 min (440 k-points, 4 steps) on 16 vCPUs (Intel Xeon).", "Our DFT code, r²SCAN single point with band energies (32 atoms, 220 k-points, bands at 117 k-points, spin-polarised): 2.7 min on 16 vCPUs (AMD EPYC).", "Our DFT code, r²SCAN single point with density of states (32 atoms, 50 k-points, 400-point k-mesh for the density of states, spin-polarised): 1.9 min on 16 vCPUs (Intel Xeon).", "Our DFT code, r²SCAN+SOC single point with density of states (32 atoms, 50 k-points, 400-point k-mesh for the density of states): 6.2 min on 16 vCPUs (Intel Xeon).", "Together these used 8.1 vCPU-hours."]}}